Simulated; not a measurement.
{"formula": "KH2PO4", "space_group": "Fdd2", "property": "Bader charges", "method": {"name": "r²SCAN, with Bader's analysis of the density", "program": "our DFT code", "known_error": "In our tests on over 100 crystals, our DFT code's and VASP's mean charges of an element differed by 0.01 e in the median, and by about 0.3 e at most, in perchlorates, where our DFT code's match a calculation with all the electrons."}, "notes": ["Sites are numbered by element in the order of the structure's list, and are given only where an element's atoms differ by 0.05 e or more.", "A Bader charge is not an oxidation state: in a salt it's usually smaller, and in an alloy it also counts how the atoms share the space.", "Our own script averages the atoms' charges, and gives any maximum of the density on a bond between two like atoms of a non-metal or metalloid to those atoms.", "The remaining notes are on the crystal's structure and ground state.", "The gap in r²SCAN is typically 20 to 30% too narrow, by our tests."], "values": {"mean_charges_e": {"K": 0.9, "H": 0.67, "P": 3.86, "O": -1.52}, "charges_of_unlike_sites_e": {"O1": -1.5, "O2": -1.55}, "mean_basin_volumes_Å3": {"K": 20.1, "H": 1.2, "P": 2.9, "O": 17.7}}, "structure": {"cell": {"a": 10.597, "b": 10.522, "c": 6.948}, "sites": [["K", "8a", 0, 0, 0], ["H", "16b", 0.0351, 0.184, 0.6171], ["P", "8a", 0, 0, 0.4805], ["O", "16b", 0.034, 0.3851, 0.1184], ["O", "16b", 0.1161, 0.0343, 0.3652]], "relaxed_in": "r²SCAN", "starting_structure": "a measured one from the Crystallography Open Database"}, "ground_state": {"method": "r²SCAN", "program": "our DFT code", "energy_above_hull_meV_per_atom": 0, "magnetic_order": "none"}, "run_times": {"this_property": ["Our DFT code, r²SCAN single point with Bader charges (16 atoms, 6×6×6 k-mesh): 25 s on 4 vCPUs (AMD EPYC)."]}}